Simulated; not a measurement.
{"formula": "MgNiCo3O8", "space_group": "R-3m", "property": "magnetic ground state among collinear orders", "method": {"name": "r²SCAN+U (U = 2.4 eV on Ni and 2.3 eV on Co)", "program": "dft", "known_error": "On oxides and halides with a U in our tests, it told rightly whether a magnet has a net moment or is an antiferromagnet in 158 of 184, missed measured ordered moments by 0.3 μB on average, and gave an order to 10 of 11 that really have none. Its competing phases and elements may have used any of our builds. Put on one zero, their energies agreed within 0.13 meV per atom in nine of ten, but about one magnetic run in fifty ended in another state."}, "notes": ["The moments are spins alone, and a site's is that within a sphere whose radius is about 0.4 of its atom's shortest bond.", "A label such as O1 counts that element's sites, in the structure's order.", "In our tests on oxides, the gap in r²SCAN with a U missed measured ones by 0.5 eV on average, and was about as often too wide as too narrow."], "caution": "Some of these results are doubtful; see the notes after them.", "structure": {"cell": {"a": 5.721, "c": 14.295}, "sites": [["Mg", "3a", 0, 0, 0], ["Ni", "3b", 0, 0, 0.5], ["Co", "9e", 0.5, 0, 0], ["O", "6c", 0, 0, 0.2665], ["O", "18h", 0.1535, 0.8465, 0.5978]], "relaxed_in": "r²SCAN+U (U = 2.4 eV on Ni and 2.3 eV on Co)", "starting_structure": "a calculated one from the Materials Project"}, "values": {"magnetic_order": "ferrimagnetic", "kind_of_order_is_decided_in_this_method": true, "net_moment_μB_per_formula_unit": 1.0, "magnetisation_T": 0.086, "site_moments_μB": {"Ni": -1.69, "Co": 1.08, "O1": -0.17, "O2": -0.07}, "list_of_orders": [{"order": "the ground state's order (spins opposed in none of the Co–Co pairs at 2.86 Å, all of the Co–Ni pairs at 2.90 Å and none of the Co–Co pairs at 4.96 Å)", "energy_meV_per_magnetic_atom": -20}, {"order": "spins opposed in 1/3 of the Co–Co pairs at 2.86 Å, 5/6 of the Co–Ni pairs at 2.90 Å and 2/3 of the Co–Co pairs at 4.96 Å", "energy_meV_per_magnetic_atom": -19.6}, {"order": "spins opposed in 2/3 of the Co–Co pairs at 2.86 Å, 2/3 of the Co–Ni pairs at 2.90 Å and 2/3 of the Co–Co pairs at 4.96 Å", "energy_meV_per_magnetic_atom": -19.6}, {"order": "parallel spins", "energy_meV_per_magnetic_atom": 0}]}, "ground_state": {"method": "r²SCAN+U", "program": "dft", "energy_above_hull_meV_per_atom": 111}, "notes_on_the_results": {"notes": ["By their coarse meshes of k-points, the list's energies can be several meV off.", "Another structure of this formula, one from the Materials Project in space group R3m, lies 31 meV per atom below the crystal.", "Spins are parallel out to 2.86 Å, and opposed in all of the Co–Ni pairs at 2.90 Å.", "This is the lowest state found from 16 collinear starts. The list's distances and energies, per Ni or Co atom, are from rougher runs with fewer k-points, on the structure relaxed from parallel spins. With the two compared states relaxed and with the full k-points, this state lies 21 meV per Ni or Co atom below parallel spins. The list leaves out further states, from −18.7 up.", "The electrons with a U may settle in several states, and this is the lowest that a search found in this cell. A run that starts from free atoms' orbitals, with high parallel spins, ends instead in a metal with moments of 2.4 μB. That lies 243 meV per atom above the lowest state that a search of the orbitals finds, with both on a starting guess that a learned potential had relaxed and DFT hadn't."]}}